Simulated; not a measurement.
{"material": "amorphous Si₇₄Mg₁₈Ti₈ oxide", "family": "silicate glasses and oxynitrides", "design": {"base": "Si", "second": "Ti", "second_percent": 8, "third": "Mg", "third_percent": 18, "fourth": null, "fourth_percent": 0, "nitrogen": 0}, "nominal_atomic_percent": {"Mg": 6.38, "O": 64.54, "Si": 26.24, "Ti": 2.84}, "method": "One cell of this glass, which learned potentials quenched from the melt and DFT then relaxed. One cell's values scatter about the glass's. Springs kept the hot anions from pairing. So fast a quench leaves more disorder than a real glass has, and the composition may really crystallise or unmix. VASP then calculated the cells in r²SCAN+rVV10 at one k-point, without spin. A cell counts as relaxed if no force is over 0.15 eV/Å. A learned potential proposes how the ions follow a strain or a field, and directions in which it slides are pinned. That can leave one cell's modulus a fifth too high. The moduli are Voigt's averages, an upper bound. Neighbours are counted within 1.32 times the cation's usual distance to its three nearest anions, and their means are over the cations. The mean bond length averages each kind of bond's median. The formation energy is from the elements' crystals and molecules, whose runs had their own cutoff and k-meshes, with no correction. The electrons' responses are plain r²SCAN's. The spectrum is of independent electrons on a finer mesh, with the empty bands raised by HSE06's shift. Tauc's line is fitted where α is 30,000 to 100,000 per cm, and no gap is given where it ends well below the cells' lowest transitions. The index is at 633 nm, from ε∞ in a finite field, with that spectrum's dispersion.", "check_against_measurements": {"summary": "Against measurements on dense films and bulk glasses of oxides and oxynitrides, this method's mean error, and its root-mean-square error in a change, were: density 1% low and 5% (45 cases); Young's modulus 18% low and 21% (29 cases); index 1% high and 3% (34 cases); dielectric constant κ 3% low and 37% (76 cases); Tauc gap 13% low and 23% (31 cases, and 1 with no value). Over amorphous materials of all sorts, they were 1% high and 2% for 50 bond lengths, and 1% high and 13% for 53 coordination numbers. No formation energy or thermal conductivity was compared.", "properties": {"density": {"bar": "met", "least_change_taken_as_resolved": "12%"}, "Young's modulus": {"bar": "missed, with an error in a change of 21% (23% among films), against a bar of 11% and 64% for predicting no change", "least_change_taken_as_resolved": "26%"}, "refractive index": {"bar": "missed, with an error in a change of 4.1% among films, against a bar of 3.5% and 19% for predicting no change", "least_change_taken_as_resolved": "7%"}, "dielectric constant κ": {"bar": "missed, with an error in a change of 37% (45% among films), against a bar of 15% and 90% for predicting no change", "least_change_taken_as_resolved": "57%"}, "Tauc gap": {"bar": "missed, with an error in a change of 23%, against a bar of 9% and 39% for predicting no change", "least_change_taken_as_resolved": "26%"}, "mean bond length": {"bar": "missed, with an error in a change of 2.7% among films, against a bar of 2% and 22% for predicting no change", "least_change_taken_as_resolved": "4%"}, "mean coordination number": {"bar": "missed, with an error in a change of 13% (15% among films), against a bar of 10% and 69% for predicting no change", "least_change_taken_as_resolved": "17%"}}}, "atoms_in_the_cell": {"Mg": 6, "O": 64, "Si": 26, "Ti": 3}, "density_g_per_cm3": 2.395, "youngs_modulus_gpa": 61.65, "mean_coordination": 4.086, "mean_bond_length_angstrom": 1.713, "formation_energy_ev_per_atom": -2.973, "bulk_modulus_gpa": 36.835, "shear_modulus_gpa": 25.245, "failures": [], "structure_from_the_learned_potential": {"cubic_cell_side_angstrom": 11.242, "positions_angstrom": {"Mg": [[4.002, 2.064, 4.228], [5.893, 4.789, 2.072], [0.061, 0.427, 6.66], [7.738, 5.339, 11.114], [4.711, 9.621, 8.48], [3.631, 7.718, 6.568]], "O": [[1.051, 10.211, 0.452], [2.25, 6.484, 2.768], [1.54, 0.761, 9.86], [7.019, 3.024, 2.463], [1.81, 0.354, 7.32], [1.093, 1.242, 3.532], [5.036, 9.625, 4.086], [8.498, 3.234, 8.994], [11.08, 4.455, 5.356], [5.231, 7.503, 2.47], [2.292, 6.294, 7.347], [6.098, 4.434, 0.061], [8.363, 0.632, 8.953], [9.112, 5.577, 9.914], [0.699, 10.485, 5.067], [6.89, 7.822, 4.623], [3.186, 8.725, 1.107], [0.608, 8.125, 1.842], [5.553, 2.859, 5.406], [4.152, 2.716, 10.571], [6.546, 9.917, 8.668], [1.765, 8.582, 6.633], [0.439, 3.227, 1.681], [10.451, 9.241, 6.524], [6.096, 2.089, 8.904], [3.979, 4.649, 1.359], [5.574, 0.411, 5.851], [10.69, 2.151, 6.643], [2.042, 10.043, 2.909], [7.847, 10.258, 10.943], [2.447, 5.048, 4.9], [10.82, 3.555, 10.308], [4.2, 4.645, 6.616], [3.228, 0.229, 4.767], [5.685, 9.618, 1.059], [9.129, 6.134, 4.807], [5.117, 1.327, 2.954], [11.13, 7.758, 8.526], [4.919, 7.376, 11.064], [10.852, 1.21, 0.317], [2.689, 3.121, 3.126], [5.68, 0.618, 11.027], [8.655, 7.443, 7.213], [9.136, 3.173, 0.972], [4.373, 7.157, 4.937], [9.342, 3.827, 3.536], [9.207, 9.466, 8.847], [10.54, 4.517, 7.886], [2.471, 9.613, 8.991], [7.613, 1.954, 6.829], [4.296, 7.634, 8.499], [3.995, 0.443, 9.019], [4.226, 9.61, 6.588], [10.987, 5.824, 3.048], [7.32, 0.387, 1.822], [4.96, 4.755, 3.91], [6.687, 5.276, 5.972], [0.495, 7.883, 4.445], [7.466, 1.3, 4.295], [2.103, 1.298, 1.148], [4.032, 5.223, 9.889], [7.84, 5.318, 1.85], [2.318, 7.137, 10.065], [1.659, 3.702, 6.995]], "Si": [[2.393, 11.232, 8.719], [6.632, 1.608, 5.635], [5.363, 8.014, 4.052], [1.568, 2.265, 2.334], [6.677, 1.441, 2.856], [7.913, 10.338, 9.311], [4.96, 1.485, 9.884], [4.521, 4.23, 11.081], [2.585, 4.942, 6.538], [1.074, 0.539, 0.117], [10.16, 5.047, 4.211], [4.746, 8.326, 1.13], [5.364, 4.509, 5.507], [4.54, 10.523, 5.345], [8.406, 3.865, 2.236], [9.803, 8.4, 7.824], [0.766, 7.066, 3.054], [1.788, 11.121, 4.038], [0.571, 8.931, 5.66], [6.637, 10.833, 0.589], [3.918, 6.837, 9.86], [1.734, 9.244, 1.53], [10.628, 2.812, 0.472], [0.023, 3.608, 6.747], [7.659, 1.985, 8.458], [9.742, 4.279, 9.267]], "Ti": [[1.683, 7.866, 8.522], [7.785, 6.736, 5.763], [3.16, 5.004, 3.242]]}}, "structure_relaxed_by_dft": {"cubic_cell_side_angstrom": 11.231, "positions_angstrom": {"Mg": [[4.0, 2.031, 4.241], [5.864, 4.7, 2.058], [0.184, 0.535, 6.623], [7.659, 5.447, 11.116], [4.732, 9.601, 8.482], [3.615, 7.719, 6.596]], "O": [[1.039, 10.214, 0.44], [2.303, 6.48, 2.726], [1.561, 0.774, 9.838], [7.014, 2.993, 2.456], [1.914, 0.41, 7.292], [1.053, 1.21, 3.527], [5.014, 9.62, 4.096], [8.503, 3.27, 8.969], [11.067, 4.465, 5.366], [5.2, 7.511, 2.489], [2.304, 6.305, 7.348], [6.073, 4.417, 0.045], [8.386, 0.665, 8.957], [9.073, 5.617, 9.94], [0.674, 10.457, 5.101], [6.89, 7.833, 4.619], [3.2, 8.776, 1.082], [0.622, 8.076, 1.779], [5.552, 2.87, 5.376], [4.139, 2.679, 10.548], [6.553, 9.957, 8.649], [1.728, 8.579, 6.651], [0.453, 3.231, 1.69], [10.354, 9.035, 6.416], [6.108, 2.089, 8.902], [3.945, 4.578, 1.351], [5.519, 0.44, 5.849], [10.666, 2.201, 6.717], [1.99, 9.992, 2.913], [7.884, 10.241, 10.912], [2.447, 5.058, 4.888], [10.809, 3.61, 10.313], [4.206, 4.648, 6.601], [3.195, 0.201, 4.751], [5.728, 9.569, 1.02], [9.183, 6.207, 4.797], [5.103, 1.306, 2.943], [11.071, 7.711, 8.527], [4.892, 7.32, 11.087], [10.85, 1.236, 0.291], [2.682, 3.082, 3.167], [5.722, 0.62, 11.032], [8.542, 7.372, 7.283], [9.14, 3.161, 0.998], [4.38, 7.147, 4.976], [9.297, 3.863, 3.556], [9.21, 9.485, 8.761], [10.53, 4.597, 7.904], [2.437, 9.602, 8.975], [7.598, 1.961, 6.82], [4.322, 7.628, 8.518], [4.03, 0.392, 9.043], [4.214, 9.597, 6.601], [11.023, 5.786, 3.032], [7.335, 0.347, 1.839], [4.947, 4.754, 3.884], [6.715, 5.26, 5.915], [0.579, 7.858, 4.397], [7.44, 1.271, 4.297], [2.102, 1.293, 1.155], [3.99, 5.198, 9.874], [7.786, 5.311, 1.855], [2.303, 7.141, 10.047], [1.655, 3.727, 7.012]], "Si": [[2.425, 11.223, 8.711], [6.611, 1.611, 5.633], [5.351, 8.008, 4.069], [1.562, 2.25, 2.349], [6.667, 1.411, 2.851], [7.937, 10.354, 9.279], [4.984, 1.464, 9.881], [4.494, 4.197, 11.053], [2.59, 4.952, 6.528], [1.079, 0.553, 0.103], [10.163, 5.064, 4.21], [4.743, 8.315, 1.136], [5.362, 4.521, 5.48], [4.509, 10.513, 5.353], [8.386, 3.867, 2.234], [9.745, 8.331, 7.795], [0.805, 7.037, 3.008], [1.749, 11.076, 4.035], [0.541, 8.871, 5.639], [6.672, 10.801, 0.582], [3.902, 6.815, 9.857], [1.723, 9.231, 1.501], [10.629, 2.837, 0.474], [0.017, 3.662, 6.782], [7.673, 2.01, 8.448], [9.722, 4.334, 9.282]], "Ti": [[1.63, 7.865, 8.52], [7.789, 6.736, 5.739], [3.147, 4.975, 3.224]]}}, "run_times": ["melt and quench on the learned potential PET-MAD-S 1.6 (with VASP's single points, to correct its pressure), 6 runs (99 to 101 atoms): 6,391 to 7,716 s each on 4 vCPUs (AMD EPYC).", "r²SCAN+rVV10 relaxation in VASP, 6 runs (99 to 101 atoms): 350 to 1,284 s each on 16 vCPUs (AMD EPYC, Intel Xeon).", "r²SCAN response to a field in VASP, 4 runs (99 to 101 atoms): 1,536 to 3,238 s each on 16 vCPUs (AMD EPYC).", "r²SCAN+rVV10 force constants in VASP, 4 runs (99 to 101 atoms): 795 to 935 s each on 16 vCPUs (AMD EPYC, Intel Xeon).", "r²SCAN+rVV10 elastic constants in VASP, 6 runs (99 to 101 atoms): 700 to 1,388 s each on 16 vCPUs (AMD EPYC, Intel Xeon).", "HSE06 levels in VASP, 4 runs (99 to 101 atoms): 151 to 255 s each on 16 vCPUs (AMD EPYC, Intel Xeon).", "r²SCAN optical spectrum in VASP, 4 runs (99 to 101 atoms): 495 to 889 s each on 16 vCPUs (AMD EPYC).", "r²SCAN response to a field in VASP (again, by damped steps, as the Born charges had missed their sum rule), 2 runs (101 atoms): 1,793 to 2,005 s each on 16 vCPUs (AMD EPYC)."]}